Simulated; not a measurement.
{"formula": "Mg5IrPt4", "space_group": "P4/mmm", "property": "Bader charges", "method": {"name": "r²SCAN, with Bader's analysis of the density", "program": "our DFT code", "known_error": "In our tests on over 100 crystals, our DFT code's and VASP's mean charges of an element differed by 0.01 e in the median, and by about 0.3 e at most, in perchlorates, where our DFT code's match a calculation with all the electrons."}, "notes": ["Sites are numbered by element in the order of the structure's list, and are given only where an element's atoms differ by 0.05 e or more.", "A Bader charge is not an oxidation state: in a salt it's usually smaller, and in an alloy it also counts how the atoms share the space.", "Our own script averages the atoms' charges, and gives any maximum of the density on a bond between two like atoms of a non-metal or metalloid to those atoms.", "Electrons between the atoms, as in an electride, count as an atom's unless the density has a maximum there.", "The values leave out spin–orbit coupling."], "values": {"mean_charges_e": {"Mg": 1.63, "Ir": -1.73, "Pt": -1.6}, "charges_of_unlike_sites_e": {"Pt1": -1.63, "Pt2": -1.58}, "mean_basin_volumes_Å3": {"Mg": 5.0, "Ir": 25.4, "Pt": 25.6}}, "structure": {"cell": {"a": 3.162, "c": 15.259}, "sites": [["Mg", "1a", 0, 0, 0], ["Mg", "2g", 0, 0, 0.2015], ["Mg", "2g", 0, 0, 0.4038], ["Ir", "1d", 0.5, 0.5, 0.5], ["Pt", "2h", 0.5, 0.5, 0.1004], ["Pt", "2h", 0.5, 0.5, 0.3012]], "relaxed_in": "r²SCAN", "starting_structure": "a calculated one from the Alexandria database"}, "ground_state": {"method": "r²SCAN", "program": "our DFT code", "energy_above_hull_meV_per_atom": 26, "magnetic_order": "none"}, "run_times": {"this_property": ["Our DFT code, r²SCAN single point with Bader charges (10 atoms, 576 k-points): 24 s on 4 vCPUs (AMD EPYC)."]}}